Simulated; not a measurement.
{"material": "amorphous Al₀.₅Hf₀.₅O₁.₅N₀.₁₇ on GaP", "family": "amorphous insulators on silicon, germanium and other cubic channels", "design": {"channel": "GaP", "host": "Hf", "guest": "Al", "share": 0.5, "nitrogen": 0.1}, "what": "one cell of amorphous Al₀.₅Hf₀.₅O₁.₅N₀.₁₇", "formula": "Al21Hf21N7O63", "method": "Quenched from the melt with the learned potential PET-MAD, which also gave the vibrations, and relaxed with its cell in r²SCAN (our DFT code). The gap with vibrations is from one snapshot, so its difference from the gap at rest is noisy. A gap is at Γ. It passes over one filled level for every 20 anions, and up to as many empty ones that are spread over fewer than ten atoms. The optical permittivity is from r²SCAN in VASP.", "check_against_measurements": {"summary": "This method failed its check, against internal photoemission from one group on 12 channels and photoemission from seven groups on silicon. Between channels, a change in the insulator's conduction edge over the channel's valence edge was 0.68 eV off (root mean square), where 0.5 was allowed and predicting no change gives 0.70. A change of insulator was 0.69 eV off for electrons, against 0.64, and 0.87 for holes, against 0.92. Without silica, both were about twice as far off as predicting no change. Against internal photoemission, the conduction edges of insulators other than silica lay 0.5 eV too low on silicon, on average, and 0.5 eV too high on germanium. Barriers for holes were 0.7 eV too high on average, and Al₂O₃'s and HfO₂'s on silicon 0.9 to 2.3 eV too high. Nine of the alloy channels weren't compared, SiGe among them. The channel's gap, which the barrier for electrons subtracts, is unchecked, as are the density, the permittivity and the bonds.", "properties": {}}, "caveats": ["By our own rule, a cell is partly crystallised if its cations' strongest Bragg peak is over half a perfect crystal's. Glassy ones have 0.15 to 0.4 of it, and some lie between.", "The hybrid's gaps of these glasses can miss those of real films by about 2 eV either way. Silica's is 9.9 eV against a measured 8.9 (Afanas'ev and Stesmans, 2000)."], "quench_ps": 13.8, "partly_crystallised": false, "density_g_cm3": 6.31, "optical_permittivity_zz": 3.537, "gap_ev": {"r2scan": 4.226, "hse06": 5.146, "dielectric_dependent_pbe0": 6.172, "dielectric_dependent_pbe0_with_vibrations": 6.07}, "cations": {"Al": {"anions_around": 4.333, "median_bond_angstrom": 1.799}, "Hf": {"anions_around": 6.19, "median_bond_angstrom": 2.121}}, "largest_force_left_ev_angstrom": 0.049, "structure_from_learned_potential": {"lattice_angstrom": [[11.25, 0.0, 0.0], [0.0, 11.25, 0.0], [0.0, 0.0, 11.25]], "sites_fractional": [["O", 0.4726, 0.4256, 0.8499], ["Al", 0.4461, 0.2545, 0.8597], ["Al", 0.9248, 0.5735, 0.1173], ["Al", 0.116, 0.0493, 0.6427], ["Hf", 0.7494, 0.2635, 0.7175], ["O", 0.6362, 0.1878, 0.5666], ["O", 0.9448, 0.7397, 0.1216], ["O", 0.1384, 0.1993, 0.5873], ["Hf", 0.389, 0.7806, 0.9817], ["N", 0.7423, 0.2835, 0.1457], ["O", 0.7926, 0.3525, 0.8776], ["Hf", 0.9102, 0.767, 0.9419], ["Al", 0.5115, 0.4811, 0.7058], ["O", 0.1526, 0.4382, 0.2894], ["O", 0.1483, 0.4266, 0.5772], ["O", 0.5578, 0.7719, 0.4801], ["O", 0.2453, 0.7806, 0.1161], ["O", 0.6925, 0.0802, 0.9927], ["O", 0.2858, 0.8489, 0.8491], ["Al", 0.3262, 0.8749, 0.5203], ["Hf", 0.1623, 0.7697, 0.7494], ["Hf", 0.8531, 0.9358, 0.7209], ["Al", 0.0987, 0.4118, 0.147], ["Al", 0.6577, 0.8375, 0.1564], ["O", 0.3885, 0.2511, 0.7003], ["O", 0.2026, 0.9181, 0.6126], ["Hf", 0.8058, 0.4773, 0.5261], ["O", 0.3168, 0.8988, 0.3653], ["O", 0.4567, 0.9354, 0.6007], ["Al", 0.4013, 0.1779, 0.3571], ["O", 0.7948, 0.1456, 0.3563], ["Hf", 0.0851, 0.559, 0.4098], ["O", 0.8782, 0.3071, 0.5968], ["O", 0.7373, 0.8402, 0.6009], ["O", 0.1596, 0.0821, 0.0803], ["O", 0.6635, 0.7216, 0.2626], ["Hf", 0.565, 0.8052, 0.6714], ["N", 0.892, 0.5293, 0.6862], ["Hf", 0.4638, 0.6113, 0.4845], ["O", 0.0926, 0.7297, 0.9198], ["Hf", 0.4482, 0.4634, 0.0253], ["O", 0.3321, 0.4064, 0.1543], ["Al", 0.0366, 0.3198, 0.6313], ["Hf", 0.3033, 0.23, 0.0936], ["O", 0.0436, 0.3076, 0.7853], ["O", 0.6685, 0.4306, 0.6829], ["O", 0.9703, 0.7777, 0.7284], ["N", 0.3927, 0.4718, 0.5952], ["Hf", 0.8698, 0.3191, 0.2811], ["Al", 0.3182, 0.4576, 0.3086], ["O", 0.7696, 0.095, 0.7604], ["O", 0.5894, 0.5322, 0.0911], ["O", 0.9426, 0.3963, 0.1185], ["O", 0.874, 0.6551, 0.4926], ["O", 0.3432, 0.7234, 0.5689], ["Al", 0.7991, 0.011, 0.2784], ["Hf", 0.3103, 0.0266, 0.8886], ["O", 0.4698, 0.5259, 0.3196], ["O", 0.0091, 0.2138, 0.255], ["O", 0.0872, 0.559, 0.1007], ["O", 0.3333, 0.1143, 0.2342], ["O", 0.2714, 0.5659, 0.423], ["N", 0.4669, 0.0496, 0.8162], ["O", 0.8762, 0.5726, 0.9685], ["Hf", 0.4863, 0.1114, 0.6423], ["O", 0.3735, 0.1379, 0.5041], ["O", 0.5932, 0.221, 0.7995], ["Al", 0.2494, 0.5714, 0.6055], ["Hf", 0.6492, 0.5393, 0.2583], ["Al", 0.8491, 0.0409, 0.9965], ["N", 0.2932, 0.2078, 0.9145], ["O", 0.8473, 0.8707, 0.3358], ["O", 0.34, 0.3201, 0.3848], ["O", 0.0812, 0.9433, 0.2487], ["O", 0.5068, 0.7527, 0.8445], ["O", 0.5443, 0.7994, 0.059], ["Al", 0.9813, 0.8169, 0.2554], ["Hf", 0.7849, 0.5293, 0.8206], ["Al", 0.6697, 0.2172, 0.4174], ["Hf", 0.1005, 0.2032, 0.9047], ["O", 0.1043, 0.6553, 0.5722], ["O", 0.7194, 0.3645, 0.3932], ["O", 0.5517, 0.19, 0.3162], ["O", 0.1472, 0.0594, 0.7999], ["N", 0.9109, 0.9384, 0.8924], ["O", 0.2329, 0.6167, 0.7546], ["O", 0.8225, 0.5352, 0.2329], ["O", 0.7541, 0.8269, 0.0333], ["O", 0.6574, 0.9834, 0.2166], ["O", 0.8905, 0.022, 0.1497], ["Al", 0.1765, 0.6633, 0.0356], ["Al", 0.0353, 0.0828, 0.1782], ["Al", 0.6298, 0.0638, 0.8488], ["Hf", 0.2595, 0.9387, 0.2053], ["O", 0.3283, 0.6071, 0.0012], ["O", 0.5558, 0.6264, 0.6576], ["O", 0.66, 0.9105, 0.8065], ["O", 0.9442, 0.4377, 0.4134], ["N", 0.4844, 0.2667, 0.0387], ["O", 0.1482, 0.3126, 0.0461], ["Al", 0.6437, 0.795, 0.9201], ["Al", 0.8447, 0.3096, 0.0209], ["O", 0.0514, 0.6986, 0.3226], ["O", 0.3661, 0.9594, 0.0469], ["Al", 0.9568, 0.6616, 0.6268], ["Hf", 0.2941, 0.31, 0.5615], ["Hf", 0.6087, 0.1714, 0.132], ["Hf", 0.7314, 0.7553, 0.4374], ["O", 0.7489, 0.7048, 0.8388], ["O", 0.9308, 0.1803, 0.9844], ["O", 0.9676, 0.0151, 0.6224], ["O", 0.6667, 0.5774, 0.4467]]}, "structure_after_r2scan": {"lattice_angstrom": [[11.256, -0.154, 0.07], [-0.154, 11.3, -0.026], [0.07, -0.026, 11.219]], "sites_fractional": [["O", 0.4765, 0.4279, 0.8498], ["Al", 0.449, 0.2607, 0.8621], ["Al", 0.9258, 0.5733, 0.1163], ["Al", 0.1172, 0.0471, 0.6422], ["Hf", 0.75, 0.2623, 0.7171], ["O", 0.6379, 0.1855, 0.5673], ["O", 0.9451, 0.7398, 0.1227], ["O", 0.1389, 0.1976, 0.5881], ["Hf", 0.3884, 0.7832, 0.9805], ["N", 0.744, 0.2802, 0.1458], ["O", 0.7937, 0.3508, 0.8772], ["Hf", 0.9091, 0.7682, 0.9432], ["Al", 0.5131, 0.4824, 0.7035], ["O", 0.1543, 0.4416, 0.2874], ["O", 0.1499, 0.4242, 0.5768], ["O", 0.5573, 0.7705, 0.4786], ["O", 0.2422, 0.7835, 0.1152], ["O", 0.6907, 0.0785, 0.993], ["O", 0.2859, 0.847, 0.848], ["Al", 0.3264, 0.8746, 0.5195], ["Hf", 0.1624, 0.7664, 0.7486], ["Hf", 0.852, 0.9355, 0.7215], ["Al", 0.1, 0.4129, 0.1449], ["Al", 0.656, 0.8369, 0.1574], ["O", 0.3909, 0.2508, 0.7021], ["O", 0.2025, 0.9176, 0.6113], ["Hf", 0.8036, 0.4788, 0.5252], ["O", 0.3152, 0.8969, 0.3641], ["O", 0.4584, 0.938, 0.5925], ["Al", 0.3999, 0.1807, 0.3576], ["O", 0.7941, 0.1442, 0.3567], ["Hf", 0.0873, 0.5621, 0.408], ["O", 0.8815, 0.3082, 0.5983], ["O", 0.7338, 0.8413, 0.6008], ["O", 0.1581, 0.0846, 0.0791], ["O", 0.6635, 0.7217, 0.2622], ["Hf", 0.559, 0.807, 0.6705], ["N", 0.8895, 0.5307, 0.6865], ["Hf", 0.4615, 0.6116, 0.4848], ["O", 0.091, 0.7301, 0.9198], ["Hf", 0.4461, 0.4688, 0.0249], ["O", 0.3344, 0.4075, 0.1554], ["Al", 0.0384, 0.3168, 0.6322], ["Hf", 0.3024, 0.2311, 0.0943], ["O", 0.0493, 0.3062, 0.7859], ["O", 0.6669, 0.4275, 0.6807], ["O", 0.97, 0.7798, 0.7278], ["N", 0.3906, 0.472, 0.5976], ["Hf", 0.8706, 0.3173, 0.2815], ["Al", 0.3181, 0.4573, 0.3099], ["O", 0.7701, 0.0949, 0.7592], ["O", 0.5887, 0.537, 0.0877], ["O", 0.9438, 0.3952, 0.1183], ["O", 0.8709, 0.658, 0.4953], ["O", 0.3455, 0.7263, 0.5741], ["Al", 0.798, 0.0101, 0.2783], ["Hf", 0.3115, 0.0252, 0.8874], ["O", 0.4698, 0.5258, 0.3191], ["O", 0.0106, 0.2157, 0.2549], ["O", 0.0868, 0.5599, 0.1013], ["O", 0.3307, 0.116, 0.2356], ["O", 0.2742, 0.5683, 0.4248], ["N", 0.4681, 0.0368, 0.8112], ["O", 0.8788, 0.572, 0.9672], ["Hf", 0.4863, 0.1126, 0.6423], ["O", 0.3736, 0.1399, 0.5049], ["O", 0.5916, 0.2157, 0.8007], ["Al", 0.2462, 0.5659, 0.6081], ["Hf", 0.6483, 0.5429, 0.2558], ["Al", 0.8475, 0.0408, 0.9967], ["N", 0.2977, 0.2062, 0.9155], ["O", 0.8476, 0.8716, 0.3357], ["O", 0.338, 0.3206, 0.3858], ["O", 0.0802, 0.9454, 0.2497], ["O", 0.506, 0.7499, 0.8448], ["O", 0.5424, 0.8003, 0.0594], ["Al", 0.981, 0.8167, 0.2573], ["Hf", 0.7839, 0.5276, 0.8228], ["Al", 0.6695, 0.214, 0.4174], ["Hf", 0.1028, 0.2015, 0.9042], ["O", 0.104, 0.653, 0.5729], ["O", 0.722, 0.3602, 0.3972], ["O", 0.5512, 0.1896, 0.3165], ["O", 0.1503, 0.0597, 0.7984], ["N", 0.912, 0.9391, 0.8925], ["O", 0.2283, 0.6137, 0.7562], ["O", 0.8205, 0.5348, 0.2297], ["O", 0.7539, 0.8269, 0.0349], ["O", 0.6562, 0.9808, 0.2195], ["O", 0.8902, 0.024, 0.1495], ["Al", 0.1749, 0.6655, 0.0342], ["Al", 0.0358, 0.0837, 0.1801], ["Al", 0.6297, 0.0602, 0.8479], ["Hf", 0.2586, 0.9398, 0.2064], ["O", 0.3269, 0.6098, 0.0022], ["O", 0.557, 0.6273, 0.6556], ["O", 0.6615, 0.9076, 0.8082], ["O", 0.9435, 0.4435, 0.4108], ["N", 0.486, 0.2705, 0.0402], ["O", 0.1512, 0.3146, 0.0436], ["Al", 0.6438, 0.7926, 0.9207], ["Al", 0.8469, 0.3081, 0.0194], ["O", 0.0515, 0.7013, 0.3242], ["O", 0.3661, 0.9617, 0.0463], ["Al", 0.9553, 0.6637, 0.6266], ["Hf", 0.2953, 0.3073, 0.5644], ["Hf", 0.607, 0.172, 0.1312], ["Hf", 0.7312, 0.755, 0.4388], ["O", 0.7481, 0.7016, 0.843], ["O", 0.9306, 0.1806, 0.9818], ["O", 0.9683, 0.0147, 0.6217], ["O", 0.6662, 0.5762, 0.444]]}, "run_times": ["r²SCAN and HSE06 on the channel's crystal in our DFT code (8 atoms): 15 s on 16 vCPUs (AMD EPYC).", "melt, quench and vibrations of the glass with PET-MAD, 6 runs (112 atoms): 1,191 to 1,265 s each on 4 vCPUs (Intel Xeon).", "r²SCAN relaxation of the glass in our DFT code, 6 runs (112 atoms): 150 to 450 s each on 16 vCPUs (AMD EPYC).", "levels of the glass in our DFT code, once with HSE06 and twice with dielectric-dependent PBE0, 6 runs (112 atoms): 351 to 1,227 s each on 16 vCPUs (AMD EPYC, Intel Xeon).", "melt and quench of the insulator on the channel with PET-MAD, 10 runs (227 atoms): 668 to 1,456 s each on 16 vCPUs (AMD EPYC, Intel Xeon).", "r²SCAN relaxation of the stack in our DFT code, 10 runs (227 atoms): 194 to 784 s each on 16 vCPUs (AMD EPYC, Intel Xeon)."]}